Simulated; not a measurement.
{"material": "amorphous Al₀.₈Er₀.₂O₁.₅ on SiGe₃", "family": "amorphous insulators on silicon, germanium and other cubic channels", "design": {"channel": "SiGe3", "host": "Al", "guest": "Er", "share": 0.2, "nitrogen": 0}, "what": "one cell of amorphous Al₀.₈Er₀.₂O₁.₅", "formula": "Al37Er9O69", "method": "Quenched from the melt with the learned potential PET-MAD, which also gave the vibrations, and relaxed with its cell in r²SCAN (our DFT code). The gap with vibrations is from one snapshot, so its difference from the gap at rest is noisy. A gap is at Γ. It passes over one filled level for every 20 anions, and up to as many empty ones that are spread over fewer than ten atoms. Our DFT code is version 0.2.0, and VASP is version 6.6.1, in our patched build r10. PET-MAD gives forces in two ways, as the gradient of its energy and by a quicker direct prediction, which needn't agree with it. This cell was quenched with the gradient, and the glasses in the method's own check against measurements with the direct forces. The optical permittivity is from r²SCAN in VASP.", "check_against_measurements": {"summary": "This method failed its check, against internal photoemission from one group on 12 channels and photoemission from seven groups on silicon. Between channels, a change in the insulator's conduction edge over the channel's valence edge was 0.68 eV off (root mean square), where 0.5 was allowed and predicting no change gives 0.70. A change of insulator was 0.69 eV off for electrons, against 0.64, and 0.87 for holes, against 0.92. Without silica, both were about twice as far off as predicting no change. Against internal photoemission, the conduction edges of insulators other than silica lay 0.5 eV too low on silicon, on average, and 0.5 eV too high on germanium. Barriers for holes were 0.7 eV too high on average, and Al₂O₃'s and HfO₂'s on silicon 0.9 to 2.3 eV too high. Nine of the alloy channels weren't compared, SiGe among them. The channel's gap, which the barrier for electrons subtracts, is unchecked, as are the density, the permittivity and the bonds.", "properties": {}}, "known_limit": "Where our DFT code holds a lanthanide's 4f shell in the core, it uses pslibrary's PAW files with an added f projector. That projector was set by agreement with VASP, so a repeat in VASP isn't wholly independent.", "caveats": ["The learned potential treated Er as Y. DFT has Er with its 4f shell in the core, so the edges leave out any 4f levels.", "By our own rule, a cell is partly crystallised if its cations' strongest Bragg peak is over half a perfect crystal's. Glassy ones have 0.15 to 0.4 of it, and some lie between.", "The hybrid's gaps of these glasses can miss those of real films by about 2 eV either way. Silica's is 9.9 eV against a measured 8.9 (Afanas'ev and Stesmans, 2000)."], "quench_ps": 13.8, "partly_crystallised": false, "density_g_cm3": 4.192, "optical_permittivity_zz": 2.813, "gap_ev": {"r2scan": 4.199, "hse06": 5.241, "dielectric_dependent_pbe0": 7.012, "dielectric_dependent_pbe0_with_vibrations": 6.765}, "cations": {"Al": {"anions_around": 4.243, "median_bond_angstrom": 1.78}, "Er": {"anions_around": 6.889, "median_bond_angstrom": 2.304}}, "largest_force_left_ev_angstrom": 0.038, "structure_from_learned_potential": {"lattice_angstrom": [[11.289, 0.0, 0.0], [0.0, 11.289, 0.0], [0.0, 0.0, 11.289]], "sites_fractional": [["O", 0.4517, 0.8702, 0.444], ["O", 0.9279, 0.2593, 0.7806], ["O", 0.6702, 0.2099, 0.2065], ["O", 0.262, 0.589, 0.214], ["Al", 0.4621, 0.4169, 0.5955], ["O", 0.6888, 0.3761, 0.0323], ["O", 0.3667, 0.9468, 0.0268], ["Al", 0.1429, 0.6058, 0.3083], ["Al", 0.8424, 0.3533, 0.6832], ["Al", 0.5833, 0.7125, 0.9537], ["O", 0.7971, 0.1485, 0.9575], ["Al", 0.0287, 0.285, 0.1385], ["Al", 0.4044, 0.9212, 0.5899], ["O", 0.5726, 0.1085, 0.399], ["Al", 0.2374, 0.0792, 0.427], ["O", 0.9485, 0.9378, 0.0357], ["Al", 0.65, 0.5593, 0.7335], ["Al", 0.3492, 0.7504, 0.7815], ["Al", 0.0814, 0.6176, 0.9253], ["Al", 0.9112, 0.9034, 0.6888], ["O", 0.1445, 0.3012, 0.2416], ["O", 0.3509, 0.0746, 0.3167], ["O", 0.0784, 0.3727, 0.0231], ["O", 0.8187, 0.0193, 0.7255], ["Al", 0.5004, 0.9122, 0.095], ["Al", 0.8694, 0.8815, 0.1581], ["O", 0.3804, 0.5363, 0.5282], ["O", 0.43, 0.726, 0.9114], ["O", 0.6118, 0.5929, 0.3617], ["O", 0.5425, 0.0168, 0.2006], ["O", 0.8743, 0.7413, 0.7294], ["Al", 0.1151, 0.325, 0.3923], ["O", 0.8822, 0.2548, 0.1592], ["Er", 0.246, 0.4193, 0.1101], ["Er", 0.5067, 0.6883, 0.4963], ["O", 0.1334, 0.7465, 0.3864], ["Al", 0.5602, 0.4586, 0.0727], ["Al", 0.4851, 0.9878, 0.35], ["O", 0.3666, 0.1323, 0.847], ["O", 0.6694, 0.6492, 0.6029], ["O", 0.2727, 0.3434, 0.8682], ["O", 0.9315, 0.4398, 0.5863], ["O", 0.033, 0.9454, 0.7873], ["O", 0.3956, 0.2824, 0.6317], ["Al", 0.3276, 0.4916, 0.8768], ["Er", 0.2919, 0.7393, 0.0866], ["O", 0.5313, 0.4053, 0.2215], ["O", 0.4506, 0.7972, 0.1914], ["O", 0.1262, 0.0257, 0.3359], ["O", 0.4161, 0.7719, 0.6453], ["Er", 0.482, 0.2088, 0.2066], ["Al", 0.8134, 0.1481, 0.7993], ["Al", 0.3139, 0.9999, 0.8893], ["Er", 0.6334, 0.7277, 0.2205], ["O", 0.0102, 0.5973, 0.2288], ["Er", 0.2116, 0.0575, 0.1463], ["O", 0.7942, 0.0164, 0.1684], ["O", 0.1708, 0.0255, 0.9483], ["O", 0.3145, 0.2279, 0.0869], ["O", 0.5554, 0.3692, 0.4863], ["Al", 0.1541, 0.9772, 0.6793], ["Al", 0.049, 0.5027, 0.6555], ["O", 0.7855, 0.4837, 0.7578], ["Al", 0.6894, 0.0684, 0.2773], ["O", 0.1816, 0.4112, 0.6452], ["O", 0.2075, 0.2282, 0.4761], ["O", 0.678, 0.2347, 0.7901], ["O", 0.928, 0.6164, 0.9781], ["O", 0.6187, 0.8431, 0.0273], ["O", 0.1168, 0.4826, 0.4032], ["O", 0.7742, 0.2567, 0.5795], ["O", 0.9646, 0.299, 0.4013], ["O", 0.2214, 0.5625, 0.9748], ["Al", 0.826, 0.2384, 0.4342], ["Al", 0.2428, 0.2576, 0.6322], ["Al", 0.8855, 0.1038, 0.0775], ["Al", 0.0638, 0.9086, 0.935], ["O", 0.9358, 0.88, 0.3058], ["O", 0.5047, 0.0186, 0.6429], ["Al", 0.8062, 0.7203, 0.5875], ["Al", 0.8211, 0.9319, 0.4077], ["O", 0.584, 0.6091, 0.0713], ["Al", 0.0925, 0.8774, 0.3053], ["O", 0.4272, 0.438, 0.9903], ["Al", 0.6074, 0.4363, 0.3593], ["O", 0.6871, 0.6535, 0.8536], ["O", 0.0168, 0.555, 0.7964], ["O", 0.3002, 0.5977, 0.7619], ["Al", 0.3873, 0.2483, 0.9428], ["Er", 0.9067, 0.4949, 0.3834], ["O", 0.2783, 0.8968, 0.7728], ["Al", 0.8571, 0.613, 0.8316], ["O", 0.1613, 0.1423, 0.7036], ["O", 0.0495, 0.8821, 0.5866], ["Er", 0.5816, 0.1769, 0.6028], ["O", 0.7497, 0.362, 0.3556], ["O", 0.5267, 0.2141, 0.0063], ["O", 0.9165, 0.6649, 0.4916], ["O", 0.8085, 0.0888, 0.3935], ["Al", 0.7565, 0.3416, 0.1814], ["O", 0.1685, 0.8641, 0.1713], ["O", 0.8102, 0.4935, 0.1953], ["O", 0.8188, 0.8697, 0.5488], ["Al", 0.0533, 0.7406, 0.5215], ["Al", 0.891, 0.6066, 0.1292], ["Al", 0.6666, 0.2429, 0.9488], ["O", 0.1286, 0.7659, 0.9423], ["O", 0.5193, 0.4825, 0.724], ["O", 0.1297, 0.6303, 0.5998], ["Er", 0.1037, 0.2219, 0.881], ["O", 0.6881, 0.8934, 0.3324], ["O", 0.2634, 0.9894, 0.5537], ["O", 0.0427, 0.1447, 0.0718], ["O", 0.8147, 0.7391, 0.1519], ["Al", 0.2595, 0.55, 0.6187]]}, "structure_after_r2scan": {"lattice_angstrom": [[11.572, -0.061, -0.322], [-0.061, 10.877, 0.12], [-0.322, 0.12, 11.363]], "sites_fractional": [["O", 0.46, 0.8613, 0.4429], ["O", 0.9244, 0.2536, 0.7841], ["O", 0.6729, 0.2128, 0.2126], ["O", 0.2522, 0.5933, 0.2217], ["Al", 0.4531, 0.4112, 0.5687], ["O", 0.6819, 0.3684, 0.0253], ["O", 0.3665, 0.9417, 0.0308], ["Al", 0.1369, 0.6083, 0.3102], ["Al", 0.8486, 0.3554, 0.6811], ["Al", 0.5925, 0.7177, 0.9477], ["O", 0.7862, 0.147, 0.9569], ["Al", 0.0228, 0.3133, 0.1218], ["Al", 0.41, 0.9167, 0.5798], ["O", 0.5819, 0.1016, 0.3992], ["Al", 0.2462, 0.0787, 0.4243], ["O", 0.9526, 0.9504, 0.0456], ["Al", 0.659, 0.5704, 0.7207], ["Al", 0.3573, 0.7457, 0.7785], ["Al", 0.0739, 0.5893, 0.9595], ["Al", 0.9197, 0.9057, 0.6949], ["O", 0.1378, 0.2972, 0.2328], ["O", 0.3557, 0.075, 0.3191], ["O", 0.071, 0.4471, 0.055], ["O", 0.8215, 0.0089, 0.741], ["Al", 0.502, 0.9072, 0.0934], ["Al", 0.8674, 0.8875, 0.1603], ["O", 0.3603, 0.5309, 0.5132], ["O", 0.4431, 0.7284, 0.9046], ["O", 0.6031, 0.5921, 0.3651], ["O", 0.5438, 0.0111, 0.2042], ["O", 0.8848, 0.7381, 0.7282], ["Al", 0.1087, 0.3183, 0.3835], ["O", 0.886, 0.2645, 0.151], ["Er", 0.2509, 0.4258, 0.1219], ["Er", 0.5078, 0.6733, 0.5052], ["O", 0.1346, 0.749, 0.3934], ["Al", 0.5604, 0.4547, 0.0611], ["Al", 0.4875, 0.9838, 0.3492], ["O", 0.3278, 0.1428, 0.8574], ["O", 0.6791, 0.6693, 0.5957], ["O", 0.2399, 0.347, 0.9025], ["O", 0.9386, 0.4416, 0.591], ["O", 0.0412, 0.9477, 0.7946], ["O", 0.3946, 0.2806, 0.6328], ["Al", 0.3122, 0.4909, 0.8847], ["Er", 0.2869, 0.7472, 0.0952], ["O", 0.5312, 0.4064, 0.2097], ["O", 0.4582, 0.7838, 0.1872], ["O", 0.1292, 0.0373, 0.3316], ["O", 0.4095, 0.7664, 0.6405], ["Er", 0.4894, 0.2056, 0.2098], ["Al", 0.804, 0.1454, 0.8022], ["Al", 0.3027, 0.9944, 0.899], ["Er", 0.6366, 0.7204, 0.2199], ["O", 0.9996, 0.6089, 0.2377], ["Er", 0.2029, 0.0768, 0.1516], ["O", 0.7988, 0.0272, 0.1667], ["O", 0.1679, 0.0186, 0.9637], ["O", 0.3224, 0.2331, 0.1036], ["O", 0.5338, 0.3508, 0.4607], ["Al", 0.1617, 0.9666, 0.6771], ["Al", 0.0547, 0.4976, 0.6736], ["O", 0.7878, 0.4854, 0.7508], ["Al", 0.6947, 0.0615, 0.2765], ["O", 0.1819, 0.4012, 0.6545], ["O", 0.2125, 0.2304, 0.4694], ["O", 0.6648, 0.2234, 0.7849], ["O", 0.9149, 0.6118, 0.9811], ["O", 0.6199, 0.8504, 0.029], ["O", 0.1122, 0.4794, 0.4019], ["O", 0.7744, 0.2536, 0.5825], ["O", 0.9629, 0.2964, 0.4039], ["O", 0.2397, 0.5753, 0.9855], ["Al", 0.826, 0.2399, 0.4397], ["Al", 0.2452, 0.2522, 0.6251], ["Al", 0.8881, 0.1132, 0.0717], ["Al", 0.0576, 0.9019, 0.9468], ["O", 0.944, 0.8837, 0.3053], ["O", 0.5025, 0.0211, 0.6397], ["Al", 0.8164, 0.7261, 0.5835], ["Al", 0.8353, 0.9305, 0.4045], ["O", 0.5941, 0.6072, 0.0641], ["Al", 0.0964, 0.882, 0.3048], ["O", 0.4322, 0.4241, 0.9698], ["Al", 0.607, 0.4321, 0.353], ["O", 0.6888, 0.658, 0.8472], ["O", 0.0216, 0.5425, 0.8135], ["O", 0.309, 0.5864, 0.7591], ["Al", 0.3782, 0.2534, 0.9559], ["Er", 0.9101, 0.4965, 0.3855], ["O", 0.2734, 0.8885, 0.7814], ["Al", 0.8628, 0.6112, 0.8322], ["O", 0.1599, 0.1335, 0.6878], ["O", 0.0551, 0.8799, 0.5927], ["Er", 0.5848, 0.1775, 0.5929], ["O", 0.7498, 0.3691, 0.3678], ["O", 0.519, 0.1977, 0.0047], ["O", 0.9173, 0.6693, 0.4875], ["O", 0.8133, 0.0897, 0.3922], ["Al", 0.7573, 0.3409, 0.1729], ["O", 0.1776, 0.8738, 0.181], ["O", 0.8038, 0.4957, 0.1984], ["O", 0.8357, 0.8814, 0.5497], ["Al", 0.0553, 0.7389, 0.5225], ["Al", 0.8842, 0.6102, 0.13], ["Al", 0.6525, 0.2303, 0.9427], ["O", 0.1078, 0.7527, 0.9736], ["O", 0.5351, 0.5032, 0.6646], ["O", 0.1286, 0.6262, 0.6082], ["Er", 0.1088, 0.197, 0.8594], ["O", 0.7056, 0.8867, 0.3253], ["O", 0.2684, 0.9811, 0.5502], ["O", 0.0405, 0.1773, 0.0428], ["O", 0.8086, 0.7436, 0.1482], ["Al", 0.2575, 0.5437, 0.6155]]}, "run_times": ["r²SCAN and HSE06 on the channel's crystal in our DFT code (8 atoms): 227 s on 16 vCPUs (AMD EPYC).", "melt and quench of the insulator on the channel with PET-MAD, 10 runs (244 atoms): 983 to 1,603 s each on 16 vCPUs (AMD EPYC, Intel Xeon).", "r²SCAN relaxation of the stack in our DFT code, 10 runs (244 atoms): 220 to 540 s each on 16 vCPUs (AMD EPYC, Intel Xeon).", "melt, quench and vibrations of the glass with PET-MAD, on its energy's gradient, 6 runs (115 atoms): 2,101 to 4,535 s each on 4 vCPUs (AMD EPYC, Intel Xeon).", "r²SCAN relaxation of the glass in our DFT code, 6 runs (115 atoms): 203 to 601 s each on 16 vCPUs (AMD EPYC, Intel Xeon).", "levels of the glass in our DFT code, once with HSE06 and twice with dielectric-dependent PBE0, 6 runs (115 atoms): 159 to 315 s each on 16 vCPUs (AMD EPYC, Intel Xeon)."]}